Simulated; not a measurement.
{"formula": "AgMnF5", "space_group": "C2/c", "property": "magnetic ground state among collinear orders", "method": {"name": "r²SCAN+U (U = 1.7 eV on Mn)", "program": "dft", "known_error": "On oxides and halides with a U in our tests, it told rightly whether a magnet has a net moment or is an antiferromagnet in 158 of 184, missed measured ordered moments by 0.3 μB on average, and gave an order to 10 of 11 that really have none. Its competing phases and elements may have used one too. Put on one zero, their energies agreed within 0.13 meV per atom in nine of ten, but about one magnetic run in fifty ended in another state."}, "notes": ["The moments are spins alone, and a site's is that within a sphere whose radius is about 0.4 of its atom's shortest bond.", "The polarisation is averaged over about 0.1 eV."], "caution": "Some of these results are doubtful; see the notes after them.", "values": {"magnetic_order": "ferrimagnetic", "kind_of_order_is_decided_in_this_method": true, "net_moment_μB_per_formula_unit": 3.0, "magnetisation_T": 0.36, "site_moments_μB": {"Ag": -0.3, "Mn": 2.92}, "spin_polarisation_at_fermi_level_percent": 100, "whole_band_gap_of_the_insulating_spin_eV": 3.29, "list_of_orders": [{"order": "parallel spins on Mn with Ag opposed", "energy_meV_per_magnetic_atom": 0}, {"order": "spins opposed in none of the Mn–Mn pairs at 3.79 Å, all at 5.44 Å and all at 5.47 Å", "energy_meV_per_magnetic_atom": 32}, {"order": "spins opposed in none of the Mn–Mn pairs at 3.79 Å, half at 5.44 Å and half at 5.47 Å", "energy_meV_per_magnetic_atom": 38}, {"order": "spins opposed in half of the Mn–Mn pairs at 3.79 Å, half at 5.44 Å and none at 5.47 Å", "energy_meV_per_magnetic_atom": 68}, {"order": "spins opposed in all of the Mn–Mn pairs at 3.79 Å, none at 5.44 Å and all at 5.47 Å", "energy_meV_per_magnetic_atom": 141}]}, "structure": {"cell": {"a": 7.626, "b": 7.853, "c": 7.586, "beta": 120.69}, "sites": [["Ag", "4a", 0, 0, 0], ["Mn", "4b", 0, 0.5, 0], ["F", "4e", 0, 0.459, 0.25], ["F", "8f", 0.0275, 0.2717, 0.9748], ["F", "8f", 0.222, 0.023, 0.3539]], "relaxed_in": "r²SCAN+U (U = 1.7 eV on Mn)", "starting_structure": "a calculated one, made by putting other elements into a structure from the Materials Project or the Crystallography Open Database and relaxing it with the learned potential PET-OMat"}, "ground_state": {"method": "r²SCAN+U", "program": "dft", "energy_above_hull_meV_per_atom": 2}, "notes_on_the_results": {"notes": ["By their coarse meshes of k-points, the list's energies can be several meV off.", "The pairs that F bridges at over 140° are Mn–F–Mn at 3.79 Å (161°), all parallel; and Ag–F–Mn at 3.93 Å (160°), all opposed.", "This is the lowest state found from 20 collinear starts. The list's distances and energies, per Mn, are from rougher runs with fewer k-points, on the structure relaxed from parallel spins. With the two compared states relaxed and with the full k-points, the best other state whose large spins aren't parallel lies 29 meV per Mn higher. The list leaves out further states, from +50 up.", "The electrons with a U may settle in several states, and this is the lowest that a search found in this cell. A run that starts from free atoms' orbitals, with high parallel spins, ends instead in another metallic state. That lies 16 meV per atom above the lowest state that a search of the orbitals finds, with both on a starting guess that a learned potential had relaxed and DFT hadn't.", "It is a half-metal, with its gap in the minority spin.", "The crystal comes out as a metal with its U, which suits insulators: a U favours moments, and an order of charges or orbitals that would open a gap can be missed."]}}